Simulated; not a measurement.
{"formula": "Pd3PtGe", "space_group": "C2/m", "property": "plasma frequency and Fermi velocity", "method": {"name": "r²SCAN", "program": "The DFT code and BoltzTraP2 26.3.1", "known_error": "In our tests on 28 metals, its plasma frequencies missed the measured ones by 13% in the median and were mostly too high, most of all in the magnets Fe and FeSn, at 1.7 and 2.6 times the measured."}, "notes": ["BoltzTraP2 interpolated the bands from 1058 irreducible k-points. The sums over the Fermi surface are at 300 K, without spin–orbit coupling. The plasma frequency is Drude's, unscreened. All electrons are taken to have one mean free path λ, which isn't calculated. Correlations that make electrons heavier are left out."], "values": {"plasma_frequency_eV": 4.59, "rms_fermi_velocity_1e5_m_per_s": 5.16, "resistivity_times_mean_free_path_1e-16_ohm_m2": 13.0, "lowest_plasma_frequency_eV": 3.61, "highest_plasma_frequency_eV": 5.3, "resistivity_times_mean_free_path_along_best_axis_1e-16_ohm_m2": 9.24, "resistivity_times_mean_free_path_along_worst_axis_1e-16_ohm_m2": 20.7}, "structure": {"cell": {"a": 11.644, "b": 2.876, "c": 9.085, "beta": 94.45}, "sites": [["Pd", "4i", 0.1174, 0, 0.4691], ["Pd", "4i", 0.2618, 0, 0.7358], ["Pd", "4i", 0.3467, 0, 0.0426], ["Pt", "4i", 0.0404, 0, 0.1637], ["Ge", "4i", 0.4172, 0, 0.3135]], "relaxed_in": "r²SCAN", "starting_structure": "a calculated one from the Alexandria database"}, "ground_state": {"method": "r²SCAN", "program": "dft", "energy_above_hull_meV_per_atom": 81, "magnetic_order": "none"}, "notes_on_the_results": {"notes": ["The plasma frequency is 5.30 eV along b, 4.70 at 15° from [10−1] and 3.61 at 21° from the normal to the ab plane, with a root mean square of 4.59. On their own k-mesh, these sums have 0.46 states per eV and atom at the Fermi level.", "The resistivity times λ is 9.24 × 10⁻¹⁶ Ω m² along b, 13.5 at 13° from [10−1] and 20.7 at 23° from the normal to the ab plane, with a harmonic mean of 13.0."]}, "run_times": {"this_property": ["r²SCAN single point with band energies, 6 runs (10 atoms, 405 k-points): from 13 s (bands at 148 k-points) to 47 s (bands at 529 k-points) on 16 vCPUs (Intel Xeon), summing to 2.5 min.", "BoltzTraP2, band interpolation and Boltzmann transport, 3 runs (10 atoms, 11 bands): from 4 s (148 irreducible k-points) to 10 s (1,058 irreducible k-points) on 4 vCPUs (AMD EPYC), summing to 20 s.", "Together these used 42 vCPU-minutes."]}}